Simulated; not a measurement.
{"formula": "AgCl", "space_group": "Fm-3m", "property": "sound speeds, the Debye temperature, and rough estimates of the thermal conductivity", "method": {"name": "Christoffel's equation for sound, starting from the crystal as relaxed in PBEsol", "program": "dft", "run_in": "PBEsol", "by_quantity": ["Debye temperature, longitudinal speed of sound, transverse speed of sound: PBEsol, from the elastic constants"], "in_general": "The elastic constants, from strained cells in the ground state's own method, give the speeds and the Debye temperature. Cahill's model gives the conductivity of a glass, and Slack's formula a rough one for the crystal, with no scattering calculated and the anharmonicity guessed from Poisson's ratio. In our test on 51 measured crystals, with r²SCAN's elastic constants, Slack's was typically off by a factor of 2.6, either way. The ground state's own program gives the stresses. Our own scripts fit the elastic constants to them, and apply the published formulas."}, "caution": "Some of these results are doubtful; see the notes after them.", "values": {"longitudinal_sound_speed_of_a_polycrystal_in_km/s": 3.37, "shear_sound_speed_of_a_polycrystal_in_km/s": 1.15, "Debye_mean_of_the_sound_speeds_in_km/s": 1.27, "highest_sound_speed_in_any_direction_in_km/s": 3.62, "lowest_sound_speed_in_any_direction_in_km/s": 0.89, "acoustic_impedance_of_a_polycrystal_in_MRayl": 19.8, "Debye_temperature_from_the_elastic_constants_in_K": 138, "least_lattice_thermal_conductivity_at_300_K_by_Cahill's_model_in_W/(m_K)": 0.41, "lattice_thermal_conductivity_at_300_K_by_Slack's_formula_in_W/(m_K)": 0.3}, "structure": {"cell": {"a": 5.448}, "sites": [["Ag", "4a", 0, 0, 0], ["Cl", "4b", 0.5, 0.5, 0.5]], "relaxed_in": "PBEsol", "starting_structure": "a measured one from the Crystallography Open Database"}, "notes_on_the_results": {"notes": ["Sound, from the elastic constants by the DFT code's PBEsol: in a polycrystal 3.37 km/s lengthwise and 1.15 in shear, from a bulk modulus of 56.6 GPa, a shear modulus of 7.7 GPa and a density of 5.89 g/cm³. Its acoustic impedance is 19.8 MRayl.", "The three waves' speeds in km/s are 3.62, 0.89 and 0.89 along a. Over all directions they range from 0.89 to 3.62.", "Debye temperature: 138 K, from a mean speed of 1.27 km/s, which is over the single crystal's directions and weights the slowest waves most.", "Cahill's model gives 0.41 W/(m K) at 300 K for the conductivity that its lattice would have as a glass, which is roughly the least that it could have.", "Slack's formula gives 0.32 W/(m K) at 300 K, for 2 atoms in the primitive cell and a Grüneisen parameter of 3.09, which is only guessed from Poisson's ratio, 0.43. No scattering of phonons was calculated. That is under the value for a glass, so one of the two estimates has failed here."]}, "run_times": {"this_calculation": ["PBEsol relaxation in a fixed cell for the elastic constants, 2 runs (2 atoms, 11×11×11 k-mesh, 1 step): 2 s each on 4 vCPUs (Intel Xeon)."]}}